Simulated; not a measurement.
{"formula": "Ti2VZnC", "space_group": "P4/mmm", "property": "magnetocrystalline anisotropy and orbital moments", "method": {"name": "r²SCAN with spin–orbit coupling, in the projected form, by second variation, summed by tetrahedra", "program": "dft", "known_error": "On 20 ferromagnetic metals in our tests, given their measured structures and orders, it had the measured easy direction for 16 and the anisotropy constant within a factor of two for 10, but another order can reverse its sign. r²SCAN has no unique form for spins that can tilt. On 60 random magnets with small cells, in the DFT code but with smearing, older PAW data and coarser k-meshes, the spin–orbit part in its multicollinear form, which we trust less, differed from the projected form's by a median of 21%, and had the other sign for 6. In the projected form, second variation came within 10% of self-consistent runs for 56 of the 58 of those that had both."}, "notes": ["The anisotropy is for 0 K, and includes the dipolar energy. We haven't tested the orbital moments against measurements.", "The remaining notes are on the crystal's structure and ground state.", "r²SCAN can give a metal moments that are too large, or that the real one lacks, and can choose the wrong order."], "caution": "The crystal's structure or ground state is in some doubt; see the notes after the results.", "structure": {"cell": {"a": 4.157, "c": 3.975}, "sites": [["Ti", "2e", 0, 0.5, 0.5], ["V", "1a", 0, 0, 0], ["Zn", "1c", 0.5, 0.5, 0], ["C", "1b", 0, 0, 0.5]], "relaxed_in": "r²SCAN", "starting_structure": "a calculated one from the Alexandria database"}, "values": {"anisotropy_constant_MJ_per_m3": 0.011, "anisotropy_energy_meV_per_magnetic_atom": 0.0047, "easy_axis": "a", "hard_axis": "c", "direction_is_clear_of_the_k_point_error": true, "orbital_moments_μB": {"spins along a": {"V": -0.021}, "spins along b": {"V": -0.018}}}, "ground_state": {"method": "r²SCAN", "program": "dft", "energy_above_hull_meV_per_atom": 65, "magnetic_order": "antiferromagnetic"}, "notes_on_the_results": {"notes": ["In the calculated order, spins are opposed in all of the V–V pairs at 3.98 Å and in 1/4 at 4.16 Å. The real crystal's pattern can be another.", "Spin–orbit coupling is added to the collinear state by second variation. In r²SCAN the spin moments within atomic spheres are V ±1.02 μB.", "The easiest direction is a. Spins along b cost 0.0047 meV per magnetic atom more, and along c, the hardest, 0.0090. The barrier between the first two is K = 0.0110 MJ/m³, to within about 0.0026 from the k-points and how they are summed. The order has less symmetry than the crystal, and this is for the domain whose spins are reversed by the shortest step along a and kept by that along b.", "In meV per magnetic atom, the energy along b less that along a is made of +0.0054 from spin–orbit coupling in second variation with smearing, +0.0022 from removing the smearing and −0.0030 from the dipolar fields between the atoms (without a sample's shape). Half the change in each element's spin–orbit energy is Ti −0.0022, V +0.0056, Zn +0.0020, C +0.0000. That splits what two elements cause together equally between them, and would add up to the first part if second order were exact.", "Orbital moments are means over a site's atoms, projected on orthogonalised (Löwdin) atomic orbitals, in second variation, and positive where parallel to the atom's spin.", "The dipolar part is summed over the spin density of the run without spin–orbit coupling. It leaves out each atom's field on itself, taking an atom to be all the points that lie nearest to it. With touching spheres as the atoms, it would be −0.0023 meV per magnetic atom, in place of −0.0030.", "In its projected form, r²SCAN sees the spin density only along the direction that is being tested, so a tilt of the spins away from that direction has no exchange field.", "The finest k-mesh has 1,200 points. The directions' energies are summed on it by tetrahedra, which have no smearing but converge more slowly with the k-mesh. The density, the spin and orbital moments and the elements' shares have a Gaussian smearing of 0.1 eV. The PAW data and the cutoff, of 429 eV, are the defaults of the DFT code.", "The remaining notes are on the crystal's structure and ground state.", "In its magnetic order, a distortion shifts atoms by up to 0.01 Å, which is averaged out in the structure that is given."]}, "run_times": {"this_property": ["r²SCAN single point (20 atoms, 150 k-points, spin-polarised): 33 s on 8 vCPUs (Intel Xeon).", "NumPy and SciPy, dipolar sum over the spin density: 10 s on 8 vCPUs (Intel Xeon).", "r²SCAN single point with force-theorem magnetic anisotropy, continued from the converged state (20 atoms, 150 k-points, 1,200-point k-mesh for the non-self-consistent bands, spin-polarised): 5.3 min on 8 vCPUs (Intel Xeon).", "Together these used 49 vCPU-minutes."]}}